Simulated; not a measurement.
{"formula": "RhSn2", "space_group": "I4/mcm", "property": "relaxed structure and ground state", "method": {"name": "r²SCAN", "program": "dft", "spin_orbit_shift_from": {"band gap": "r²SCAN+SOC", "formation energy": "r²SCAN+SOC"}, "in_general": "The crystal is relaxed with density functional theory in a plane-wave PAW code, using r²SCAN, a meta-GGA functional, with spin. DFT starts from a learned potential's guess (PET-MAD or PET-OMat) where that lies near the starting structure, and from the starting structure too where the guess goes far. A few collinear magnetic orders are tried wherever a moment survives, and the relaxation keeps the starting symmetry unless such an order lowers it. All this is at 0 K, for perfectly ordered crystals, without zero-point energy, spin–orbit coupling, a Hubbard U or long-range dispersion forces.", "caveats": ["Grey tin, the reference for Sn, really lies about 0.02 eV per atom below white tin, the metal (Mehl et al., arXiv:2010.07168), and r²SCAN makes that 0.13. So a metal's formation energy can be about 0.1 eV too high for each Sn atom, as our fit to measured intermetallics also finds, with a wide scatter. That changes its energy above competing phases only as far as elemental Sn is one of those competing phases."]}, "notes": ["Grey tin, the reference for Sn, really lies about 0.02 eV per atom below white tin, the metal (Mehl et al., arXiv:2010.07168), and r²SCAN makes that 0.13. So a metal's formation energy can be about 0.1 eV too high for each Sn atom, as our fit to measured intermetallics also finds, with a wide scatter. That changes its energy above competing phases only as far as elemental Sn is one of those competing phases."], "values": {"volume_Å3_per_atom": 19.7, "density_g_per_cm3": 9.56, "formation_energy_eV_per_atom": -0.356, "cohesive_energy_eV_per_atom": 4.34, "band_gap_eV": 0.0, "formation_energy_with_spin_orbit_eV_per_atom": -0.35, "band_gap_with_spin_orbit_eV": 0.0, "magnetic_order": "none"}, "structure": {"cell": {"a": 6.435, "c": 5.71}, "sites": [["Rh", "4a", 0, 0, 0.25], ["Sn", "8h", 0.1623, 0.6623, 0]], "relaxed_in": "r²SCAN", "starting_structure": "a measured one from the Crystallography Open Database", "before_relaxation": {"space_group": "I4/mcm", "cell": {"a": 6.41, "c": 5.656}, "sites": [["Rh", "4a", 0, 0, 0.25], ["Sn", "8h", 0.1605, 0.6605, 0]]}}, "measured": ["Measured at an unlisted temperature: a = 6.410 Å and c = 5.656 Å (Havinga et al., Journal of the Less-Common Metals 27, 169, 1972; COD 1523795). The relaxed volume is 1.7% larger. In the measured cell, the relaxed fractional coordinates put every atom within 0.02 Å of its measured place."], "notes_on_the_results": {"notes": ["Relaxed RhSn₂: space group I4/mcm, 6 atoms in the primitive cell, 19.70 Å³ per atom, 9.56 g/cm³", "Neighbours: Rh has 8 Sn at 2.80 Å and 2 Rh at 2.85 Å. Sn has 4 Rh at 2.80 Å and 11 Sn at 2.95 to 3.54 Å.", "Formation energy: −0.356 eV per atom, from fcc Rh (space group Fm-3m) and grey Sn (space group Fd-3m).", "Magnetism: no moments. No lower state came from starting with parallel spins.", "Band gap (r²SCAN): none, so it is a metal. The density of states at the Fermi level, averaged over about 0.1 eV, is 0.39 per eV per atom.", "In r²SCAN it is a metal with spin–orbit coupling and without it. The coupling hardly changes the density of states at the Fermi level.", "In r²SCAN the coupling raises the formation energy by 0.006 eV per atom, to −0.350."]}, "run_times": {"this_calculation": ["r²SCAN single point, 5 runs (6 atoms): from 5 s (9×9×9 k-mesh) to 10 s (256 k-points, spin-polarised, light settings) on 4 vCPUs, summing to 39 s.", "r²SCAN relaxation, 2 runs (6 atoms, 4 steps): 10 s (9×9×9 k-mesh) and 12 s (7×7×7 k-mesh) on 4 vCPUs.", "r²SCAN single point with band energies (6 atoms, 360 k-points, bands at 163 k-points): 22 s on 4 vCPUs (Intel Xeon Platinum 8259CL).", "r²SCAN single point with density of states (6 atoms, 192 k-points, 1,536-point k-mesh for the density of states): 35 s on 4 vCPUs (AMD EPYC 7R43).", "r²SCAN+SOC single point with density of states (6 atoms, 192 k-points, 1,536-point k-mesh for the density of states): 21 s on 4 vCPUs (AMD EPYC 9R45).", "Together these used 9.3 vCPU-minutes."]}}